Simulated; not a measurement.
{"formula": "Pd5In2Sn", "space_group": "I4/mmm", "property": "optical response and colour of a metal", "method": {"name": "r²SCAN", "program": "dft", "known_error": "In our tests on 21 metals, its reflectance near 633 nm missed the measured one by 4 percentage points in the median, but by 19 to 28 in copper, TiN and AuAl₂, and in an earlier test by 38 in VN."}, "notes": ["The spectrum is that of independent particles, without local fields or spin–orbit coupling. The free electrons' damping isn't calculated, but taken as 0.1 eV. The transitions between bands are smeared by 0.1 eV, and their lifetimes, which would smooth peaks and dips, are left out.", "A reflectance is a flat surface's at normal incidence, and the colour is that of its mirror reflection in daylight. They and ε are means over polarisations. The film is free-standing and has that mean ε, and the sunlight is AM1.5G. The sphere is far smaller than the wavelength, and a value for a range is a mean over photon energy.", "The lowest plasmon is taken as the first energy at which ε₁ rises through zero with an ε₂ under 2, or under 5 if that zero is sharp. The strongest peak of energy loss can lie far higher. Over 8 eV ε₁ often grazes zero, so the plasmon can be many eV wide, and another zero could have counted. Its energy hasn't been tested against measurement."], "structure": {"cell": {"a": 4.615, "c": 12.628}, "sites": [["Pd", "2a", 0, 0, 0], ["Pd", "8g", 0, 0.5, 0.1249], ["In", "4e", 0, 0, 0.2403], ["Sn", "2b", 0, 0, 0.5]], "relaxed_in": "r²SCAN", "starting_structure": "a calculated one from the Alexandria database"}, "values": {"unscreened_plasma_energy_of_free_electrons_eV": 6.32, "least_unscreened_plasma_energy_over_polarisations_eV": 5.86, "polarisation_of_plasmon_and_onset": "across c", "lowest_plasmon_eV": 11.7, "interband_onset_eV": null, "reflectance_percent": {"450 nm": 42, "550 nm": 47, "633 nm": 58, "650 nm": 61}, "permittivity_at_633_nm": {"ε1": -5.7, "ε2": 8.2}, "interband_ε2": {"0.5 eV": 75, "0.75 eV": 32, "1 eV": 15, "1.25 eV": 10, "1.5 eV": 8.7, "2 eV": 7.7, "3 eV": 8.8, "5 eV": 7.0}, "plasmonic_quality_−ε1/ε2_at_633_nm": 0.7, "colour_CIELAB": {"L*": 75, "a*": 6, "b*": 7, "C*": 9}, "sunlight_absorbed_by_an_opaque_piece_percent": 33, "daylight_through_a_10_nm_film_percent": 44, "width_of_hyperbolic_range_eV": 0.0, "absorption_of_a_small_sphere_in_water_um2_per_um3": {"400 to 700 nm": 27, "700 to 1350 nm": 5.1}, "mean_interband_ε2_from_800_to_2500_nm": 24}, "ground_state": {"method": "r²SCAN", "program": "dft", "energy_above_hull_meV_per_atom": 68, "magnetic_order": "none"}, "notes_on_the_results": {"notes": ["The free electrons' plasma energy is 6.32 eV (6.5 across c and 5.9 along c). The plasmon is given for light polarised across c, where the crystal conducts best. That polarisation's ε₁ first rises through zero at 3.48 eV, but with an ε₂ of 6.8 that is too damped to count as a plasmon. The lowest zero that is sharp, or has little loss, is the plasmon at 11.70 eV.", "For light polarised across c, the ε₂ of the transitions between bands is already over 1 at 0.3 eV, the lowest energy that is looked at, so no onset is given. A clear window, in which it stays under 1 just above the plasmon, is looked for only where the plasmon lies under 5 eV.", "At 633 nm, depending on the polarisation, it reflects 60% across c and 54% along c, a contrast of 6 points.", "The absorption of a small sphere of it in water has no strong, clear peak between 0.5 and 5 eV. The sphere's plasmon needs ε₁ near −3.5 and a small ε₂.", "From 6.14 eV to 6.62 eV, ε₁ is negative for one polarisation and positive for another, and that is the widest of several such stretches. But to count as hyperbolic it has to be larger in size than ε₂ in both, and no such range is 0.05 eV wide. Within that stretch it comes nearest at 6.28 eV, where ε is 0.30 + 5.6i across c and −0.56 + 6.4i along c."]}, "run_times": {"this_property": ["r²SCAN single point with independent-particle optics (8 atoms, 512 k-points, 134 bands, k·p interpolation between the k-points): 1.9 min on 4 vCPUs (AMD EPYC)."]}}